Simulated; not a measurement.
{"formula": "SrCu5", "space_group": "P6/mmm", "property": "electron–phonon coupling and superconductivity", "method": {"name": "Harmonic phonons and their coupling to the electrons by linear response in r²SCAN, without spin–orbit coupling, and then the isotropic Eliashberg equations, with an assumed μ* of 0.13, the conventional value (arXiv:cond-mat/9604124), which we take at the phonons' root mean square energy", "program": "dft", "known_error": "In our tests on 39 superconductors it gave 0.3 to 5.5 times the measured transition temperature, and typically 1.3 times, on 20 its λ was typically 1.5 times the value inferred from experiment, and a few metals that hardly superconduct, or don't, got transitions of up to 12 K."}, "notes": ["The mesh of phonons stands for a supercell 12 Å wide. The electrons' smearing of 0.4 eV, with which the phonons were calculated, can hide a weak charge-density wave. For the sums over the Fermi surface, the phonons and their coupling were interpolated onto a much denser mesh.", "A transition temperature of zero means that none was found down to 0.1 K."], "caution": "Some of these results are doubtful; see the notes after them.", "structure": {"cell": {"a": 5.222, "c": 3.979}, "sites": [["Sr", "1a", 0, 0, 0], ["Cu", "2c", "1/3", "2/3", 0], ["Cu", "3g", 0.5, 0, 0.5]], "relaxed_in": "r²SCAN", "starting_structure": "a measured one from the Crystallography Open Database"}, "values": {"electron_phonon_coupling_lambda": 0.29, "lambda_by_the_element_that_moves": {"Sr": 0.05, "Cu": 0.24}, "three_lowest_branches_share_of_lambda_percent": 29, "most_strongly_coupled_share_of_the_zone_that_gives_half_of_lambda_percent": 40, "superconducting_temperature_K": 0.0, "superconducting_temperature_at_other_mu_star_K": {"0.10": 0, "0.16": 0}, "superconducting_temperature_anisotropic_K": 0.0, "sommerfeld_coefficient_with_phonon_enhancement_mJ_per_K2_per_mol_of_formula_units": 8.3, "states_of_both_spins_at_fermi_level_per_eV_per_atom": 0.45, "plasma_energy_eV": 5.9, "root_mean_square_fermi_speed_1e6_m_per_s": 0.67, "coupling_weighted_logarithmic_mean_phonon_energy_meV": 14, "coupling_weighted_root_mean_square_phonon_energy_meV": 16, "lambda_times_mean_square_phonon_energy_meV2": 76, "phonon_energy_below_which_half_of_lambda_lies_meV": 15, "highest_phonon_energy_meV": 31}, "ground_state": {"method": "r²SCAN", "program": "dft", "energy_above_hull_meV_per_atom": 0, "magnetic_order": "none"}, "notes_on_the_results": {"notes": ["With an eighth of the points on the mesh for the Fermi surface, λ comes out 4% higher. The full mesh's density of states is within 3% of the converged one. The phonons' own mesh wasn't refined. The phonons were calculated directly at none of the wavevectors that would double the primitive cell, so an instability there could be missed."]}, "run_times": {"this_property": ["r²SCAN single point, 2 runs (6 atoms): 5 s (150 k-points) and 11 s (1,300 k-points) on 4 vCPUs (AMD EPYC).", "r²SCAN relaxation (6 atoms, 490 k-points, 4 steps): 9 s on 4 vCPUs (AMD EPYC).", "r²SCAN DFPT electron–phonon coupling with its ground state, Boltzmann resistivity and Eliashberg equations (6 atoms, 9×9×9 k-mesh, 3×3×3 q-mesh, 22×22×22 fine k- and q-mesh): 67 min on 60 vCPUs (Intel Xeon).", "Together these used 67 vCPU-hours."]}}